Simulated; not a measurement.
{"formula": "CaNiIrGe2", "space_group": "I-4m2", "property": "orbital make-up of the electronic states", "method": {"name": "r²SCAN, with Löwdin's projections of the states", "program": "our DFT code", "known_error": "In our tests on 61 crystals, our DFT code and VASP agreed within 0.05 eV on a centre and 1 point on a share nine times in ten, but another choice of orbitals often changes a share by 10 to 60% of itself, and typically moves a centre by 0.1 eV, or by 0.3 for an early metal's d and 0.7 for a metal's p."}, "notes": ["Our DFT code projects the states on free atoms' orbitals, made orthogonal by Löwdin's method, and our own script averages over energy, so counts and shares are approximate.", "A shell's centre is the mean energy of the middle 80% of its filled states, over all its element's atoms, and its marks are the means around their 10% and 90% points. Its count includes its share of the bonds, so a formally empty shell has one too.", "Energies are from the Fermi level, and states are counted down to −12 eV, or −17 for Ge 4s and Ge 4p. A shell may have gaps between its marks, so its centre is a mean and needn't be a level. Weight in a distant band can pull a mark far out, and the centre too.", "Densities of states are of both spins, and are converged to about 5%, except beside narrow peaks and in dips. Those at the Fermi level are averaged over about 0.1 eV, so beside a steep edge they take in its tail.", "The rest of the states lies in shells that aren't named, such as most elements' outer s, or in no orbital, as between the atoms. Most metals' empty p shells aren't projected on, so their neighbours' counts and shares take in part of that weight.", "The empty d shell of Ca is projected on for the shares, and not for the counts.", "The d shell of Ca is wide enough to take in part of the neighbours' states, so its weight at the Fermi level can be too high.", "These states are calculated without spin–orbit coupling, which would split Ir 5d."], "caution": "The crystal's structure or ground state is in some doubt; see the notes after the results.", "structure": {"cell": {"a": 4.061, "c": 10.439}, "sites": [["Ca", "2a", 0, 0, 0], ["Ni", "2c", 0, 0.5, 0.25], ["Ir", "2d", 0, 0.5, 0.75], ["Ge", "4e", 0, 0, 0.3752]], "relaxed_in": "r²SCAN", "starting_structure": "a calculated one from the Open Quantum Materials Database"}, "values": {"filled_shells": {"Ni 3d": {"electrons_per_atom": 8.9, "centre_eV": -2.29, "lower_mark_eV": -3.7, "upper_mark_eV": -1.3}, "Ir 5d": {"electrons_per_atom": 8.2, "centre_eV": -3.35, "lower_mark_eV": -5.6, "upper_mark_eV": -1.3}, "Ge 4s": {"electrons_per_atom": 1.5, "centre_eV": -9.51, "lower_mark_eV": -11.2, "upper_mark_eV": -3.8}, "Ge 4p": {"electrons_per_atom": 3.2, "centre_eV": -3.88, "lower_mark_eV": -6.5, "upper_mark_eV": -1.1}}, "states_at_the_fermi_level_per_eV_per_atom": 0.41, "mean_states_per_eV_per_atom_in_ranges_from_the_fermi_level": {"−1.5 to 0 eV": 0.47, "−0.3 to 0 eV": 0.42, "0 to 0.3 eV": 0.47, "0 to 1.5 eV": 0.47}, "shares_at_the_fermi_level_percent": {"Ge 4p": 27, "Ir 5d": 24, "Ni 3d": 21, "Ca 3d": 14, "Ge 4s": 3, "the rest": 10}, "states_at_the_fermi_level_per_eV_per_atom_of_its_element": {"Ca 3d": 0.29, "Ni 3d": 0.44, "Ir 5d": 0.51, "Ge 4s": 0.033, "Ge 4p": 0.28}}, "ground_state": {"method": "r²SCAN", "program": "our DFT code", "energy_above_hull_meV_per_atom": 28, "magnetic_order": "ferromagnetic"}, "notes_on_the_results": {"notes": ["Within 1.5 eV of the Fermi level the density of states, per eV and atom and averaged over about 0.1 eV, is highest (0.77) at the lower end of that range. Within 1.5 eV of the Fermi level it is lowest (0.25) at the upper end of that range.", "The remaining notes are on the crystal's structure and ground state.", "DFT often gives a metal weak moments that the real one lacks, so this one's may not be real."]}, "run_times": {"this_property": ["Our DFT code, r²SCAN single point with density of states, 2 runs (5 atoms, 9×9×9 k-mesh, 17×17×17 k-mesh for the density of states, spin-polarised): 20 to 40 s each on 16 vCPUs (AMD EPYC).", "Of these, the runs added for the analysis of the shells (methods run: r²SCAN) used 11 vCPU-minutes.", "Of these, the runs added for the analysis of the Fermi level (methods run: r²SCAN) used 5.3 vCPU-minutes.", "A calculation may also rest on runs that weren't added for it."]}}